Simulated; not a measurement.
{"material": "amorphous SiO₂/largely crystalline HfO₂ with an oxide layer of 75% Sr and 25% Ba", "family": "dipole layers between amorphous silica and largely crystalline hafnia", "design": {"dopant": "Ba", "codopant": "Sr", "share": 75}, "added_cations_1e14_per_cm2": {"Ba": 1.81, "Sr": 5.44}, "method": "Learned potentials made this structure. NEP89 quenched the two films, and PET-MAD relaxed them, and then, with every mass set to 25 u, melted the middle of the stack at 5000 K, held it at 3200 K for 4.5 ps, cooled it to 1400 K in 9 ps and then to 100 K, and relaxed it. r²SCAN at 500 eV (PAW, Γ point, dipole correction) then relaxed it for up to 12 steps, towards 0.12 eV/Å. Atoms tagged 0 stayed where the potentials put them, and those tagged 2 moved as one body. The undoped stacks' and crystalline oxides' values were calculated beforehand in the DFT code, with the same PAW files. A threshold shift is the vacuum step of a blank, which is the same stack with a layer of HfO₂, less this stack's.", "check_against_measurements": "This method missed its check: for six elements, differences between mean shifts were 0.32 V off, where 0.25 was allowed and predicting no change gives 0.44. That supports a large change's direction, and not its size. The other quantities are unchecked. No measured shift was compared for Ba. Measured with Sr alone, in other stacks: the most negative of five caps of unknown dose (Kirsch et al., Applied Physics Letters, 2008), whose shifts were 0.25 to 0.6 V in size (Sivasubramani et al., VLSI Symposium 2007).", "limits": "There is no silicon channel, gate metal or fixed charge, and the layer was put at the interface by hand. The potentials have no explicit long-range electrostatics. PET-MAD's energies favour large dipoles more than r²SCAN's do, so it probably exaggerates differences between layers. The slab's free faces can set its gap. The melt's height is fixed by an assumed volume for each oxide, which the added thickness mostly repeats.", "note": "This is one small glass. Its step scatters from glass to glass by 0.6 to 1.2 V, depending on the layer, so only the mean of many is a prediction. A state's shares are as the DFT code divides it among the atoms, and another division would give other shares.", "zero_of_the_shifts": "The blank only adds HfO₂ to HfO₂, which should shift nothing, yet its vacuum step lies 0.26 ± 0.05 V from that of the stack with no layer, for an unknown cause. So the zero of these shifts is unsure by about that much, and those from the blank were mostly more negative than the measured ones.", "threshold_shift_of_all_cells_V": {"mean": -1.08, "standard_error": 0.088, "cells": 127, "mean_from_the_stack_with_no_layer": -0.823}, "r2SCAN": {"vacuum_step_hafnia_less_silica_eV": 0.081, "slab_gap_eV": 3.119, "highest_filled_state_shares": {"O": 0.91, "Si": 0.0, "Hf": 0.02, "Sr": 0.04, "Ba": 0.03}, "lowest_empty_state_shares": {"O": 0.64, "Si": 0.31, "Hf": 0.0, "Sr": 0.05, "Ba": 0.0}, "threshold_shift_V": -1.652, "largest_force_left_eV_per_angstrom": 0.044, "dopants": {"Ba": {"effective_coordination_number": 6.0, "oxygen_bond_angstrom": 2.735, "share_of_its_oxygens_on_Si": 0.38, "share_of_its_oxygens_on_Hf": 0.62}, "Sr": {"effective_coordination_number": 4.93, "oxygen_bond_angstrom": 2.517, "share_of_its_oxygens_on_Si": 0.46, "share_of_its_oxygens_on_Hf": 0.58}}, "Si_O_Si_bridges": 44, "oxygens_on_one_Si": 8, "O_O_bonds": 0}, "structure_from_the_learned_potentials": {"cell_angstrom": [10.5, 10.5, 29.0], "elements": "O Si Si O O Si Si O O Si O O O O O O Si Si O O O O O Si O O O O O Si O O Si Si Si O O O O O Si O Si O O Si O Si O O O O O O Si Si Si O Si O Si O O O O O Si Si Si O O O O O O O Hf O O Hf Hf O Hf O Hf O O Hf O O O Hf O O Hf O Hf O O Hf O O O O Hf O O O Hf Hf O O O Hf O Hf O Hf O O O Hf O Hf O Hf O O O Hf O O Hf O O Hf O Hf O O O Hf O O Sr O Ba O Ba Sr O Sr Sr Sr O O O Sr O O", "tags": "0111011010010010000011001111000001011000110100110100011000110100110110001221211212112121121222211112112222122112222121112112211212111221221121221111111111111111", "positions_angstrom": [[3.617, 1.126, 7.311], [9.554, 2.937, 10.917], [6.393, 10.205, 10.75], [7.181, 0.395, 9.473], [2.63, 7.328, 5.484], [7.09, 7.421, 11.764], [1.917, 1.984, 11.386], [6.095, 4.151, 5.721], [6.924, 7.291, 13.327], [1.507, 3.139, 6.107], [9.418, 0.23, 5.938], [2.074, 8.157, 10.013], [2.141, 4.634, 5.868], [0.182, 6.115, 5.93], [6.082, 3.016, 10.135], [10.441, 2.784, 5.775], [6.279, 2.517, 5.911], [1.749, 6.162, 6.26], [7.219, 9.412, 6.79], [8.988, 1.961, 7.861], [1.418, 0.485, 11.761], [8.226, 2.853, 11.857], [2.459, 2.173, 5.21], [8.832, 9.543, 6.891], [5.826, 3.527, 12.662], [2.667, 6.205, 11.883], [8.141, 6.52, 10.903], [3.239, 10.097, 16.374], [9.32, 8.074, 6.494], [2.61, 7.685, 8.58], [4.846, 8.746, 6.251], [6.202, 2.205, 7.51], [6.778, 5.261, 6.712], [3.338, 0.8, 15.281], [9.443, 6.507, 6.866], [9.518, 1.475, 10.201], [7.311, 8.984, 11.307], [1.699, 2.822, 7.702], [9.465, 6.393, 8.498], [7.808, 2.2, 5.46], [1.349, 10.0, 13.07], [5.561, 6.936, 11.092], [3.26, 8.761, 6.027], [0.198, 6.63, 10.948], [5.09, 1.649, 5.195], [9.194, 1.832, 6.236], [2.656, 1.893, 9.87], [1.626, 7.317, 11.365], [9.324, 9.931, 8.389], [9.44, 4.354, 10.107], [3.969, 6.852, 8.893], [2.619, 8.9, 7.505], [6.53, 4.688, 8.211], [10.492, 9.817, 13.87], [6.62, 2.574, 11.688], [3.077, 2.262, 8.338], [6.088, 8.315, 7.157], [6.265, 6.781, 6.667], [9.449, 5.983, 10.089], [0.561, 2.955, 11.496], [3.602, 1.123, 5.68], [2.913, 2.789, 12.326], [8.343, 5.433, 6.367], [1.749, 6.509, 7.868], [4.88, 9.415, 10.602], [2.566, 0.096, 13.993], [5.746, 3.326, 8.588], [8.702, 0.808, 9.001], [4.961, 7.875, 9.903], [5.972, 8.356, 8.79], [3.092, 10.142, 5.177], [4.138, 3.494, 8.438], [2.602, 2.165, 15.886], [0.246, 7.866, 21.799], [0.294, 9.617, 23.754], [9.162, 4.797, 18.547], [1.66, 9.615, 22.279], [1.398, 8.194, 18.036], [3.836, 5.559, 15.033], [6.909, 2.609, 22.298], [0.292, 7.973, 19.644], [5.498, 0.864, 21.809], [7.872, 2.525, 18.465], [3.832, 3.871, 18.352], [9.501, 4.36, 23.39], [9.52, 9.608, 19.943], [8.353, 9.613, 23.819], [0.212, 4.228, 19.671], [0.983, 3.962, 17.743], [8.02, 4.358, 22.011], [6.52, 4.392, 18.109], [6.909, 6.11, 22.297], [3.096, 9.614, 23.814], [8.355, 6.113, 23.819], [1.66, 2.614, 22.276], [6.717, 9.582, 20.137], [5.211, 7.844, 19.587], [0.531, 6.013, 15.653], [9.086, 0.842, 18.238], [6.912, 9.611, 22.293], [1.5, 9.687, 20.162], [4.152, 9.548, 19.973], [5.539, 2.609, 23.77], [5.494, 4.358, 21.811], [1.659, 6.116, 22.279], [2.775, 7.866, 21.995], [9.129, 7.557, 18.591], [8.024, 7.861, 22.006], [9.499, 7.862, 23.389], [5.238, 4.532, 19.653], [6.69, 6.117, 20.106], [5.495, 7.854, 21.811], [8.354, 2.608, 23.823], [9.501, 0.862, 23.388], [5.54, 6.107, 23.77], [2.783, 9.658, 18.355], [0.244, 4.364, 21.798], [5.39, 0.69, 19.741], [8.266, 9.417, 16.451], [6.628, 7.928, 18.074], [0.296, 2.615, 23.755], [2.468, 2.493, 17.944], [6.348, 2.594, 20.096], [4.242, 4.363, 23.391], [5.538, 9.611, 23.76], [9.872, 4.576, 16.356], [1.052, 6.072, 20.072], [2.778, 0.863, 21.993], [4.89, 1.107, 15.032], [4.242, 7.862, 23.391], [4.121, 6.176, 19.652], [6.604, 0.756, 18.126], [0.049, 0.855, 19.673], [2.773, 4.367, 21.995], [0.295, 6.113, 23.756], [8.117, 9.476, 18.45], [0.248, 0.869, 21.797], [4.244, 0.862, 23.39], [8.32, 2.961, 16.635], [1.515, 2.61, 20.04], [8.026, 0.861, 22.003], [7.695, 6.15, 18.131], [3.097, 2.614, 23.806], [3.097, 6.116, 23.811], [5.771, 9.728, 16.316], [1.736, 8.456, 12.543], [5.762, 3.689, 15.325], [1.252, 0.778, 18.035], [10.016, 1.023, 15.763], [9.293, 7.762, 14.988], [3.816, 1.122, 18.6], [1.87, 4.293, 14.105], [4.138, 4.436, 11.153], [2.702, 6.182, 17.302], [9.384, 2.629, 19.904], [8.204, 5.866, 16.221], [4.123, 8.203, 17.855], [4.163, 7.281, 13.605], [10.383, 3.386, 14.935], [6.256, 0.965, 11.768]]}, "structure_after_r2SCAN": {"cell_angstrom": [10.5, 10.5, 29.0], "elements": "O Si Si O O Si Si O O Si O O O O O O Si Si O O O O O Si O O O O O Si O O Si Si Si O O O O O Si O Si O O Si O Si O O O O O O Si Si Si O Si O Si O O O O O Si Si Si O O O O O O O Hf O O Hf Hf O Hf O Hf O O Hf O O O Hf O O Hf O Hf O O Hf O O O O Hf O O O Hf Hf O O O Hf O Hf O Hf O O O Hf O Hf O Hf O O O Hf O O Hf O O Hf O Hf O O O Hf O O Sr O Ba O Ba Sr O Sr Sr Sr O O O Sr O O", "tags": "0111011010010010000011001111000001011000110100110100011000110100110110001221211212112121121222211112112222122112222121112112211212111221221121221111111111111111", "positions_angstrom": [[3.617, 1.126, 7.311], [9.552, 2.911, 10.919], [6.386, 10.172, 10.739], [7.157, 0.361, 9.444], [2.63, 7.328, 5.484], [7.064, 7.377, 11.724], [1.885, 1.829, 11.337], [6.095, 4.151, 5.721], [6.886, 7.232, 13.282], [1.507, 3.139, 6.107], [9.418, 0.23, 5.938], [2.04, 8.136, 9.996], [2.141, 4.634, 5.868], [0.182, 6.115, 5.93], [6.09, 2.978, 10.116], [10.441, 2.784, 5.775], [6.279, 2.517, 5.911], [1.749, 6.162, 6.26], [7.219, 9.412, 6.79], [8.988, 1.961, 7.861], [1.325, 0.318, 11.523], [8.22, 2.864, 11.845], [2.459, 2.173, 5.21], [8.832, 9.543, 6.891], [5.785, 3.469, 12.631], [2.671, 6.12, 11.77], [8.128, 6.477, 10.876], [3.085, 9.901, 16.075], [9.32, 8.074, 6.494], [2.61, 7.685, 8.58], [4.846, 8.746, 6.251], [6.202, 2.205, 7.51], [6.778, 5.261, 6.712], [3.127, 0.628, 15.013], [9.443, 6.507, 6.866], [9.474, 1.456, 10.2], [7.296, 8.939, 11.272], [1.699, 2.822, 7.702], [9.465, 6.393, 8.498], [7.808, 2.2, 5.46], [1.074, 9.864, 12.848], [5.557, 6.895, 11.049], [3.26, 8.761, 6.027], [0.188, 6.575, 10.924], [5.09, 1.649, 5.195], [9.194, 1.832, 6.236], [2.666, 1.855, 9.841], [1.621, 7.243, 11.324], [9.324, 9.931, 8.389], [9.464, 4.32, 10.092], [3.969, 6.852, 8.893], [2.619, 8.9, 7.505], [6.53, 4.688, 8.211], [10.12, 9.587, 13.396], [6.627, 2.547, 11.676], [3.077, 2.262, 8.338], [6.088, 8.315, 7.157], [6.265, 6.781, 6.667], [9.439, 5.947, 10.077], [0.574, 2.873, 11.469], [3.602, 1.123, 5.68], [2.896, 2.548, 12.319], [8.343, 5.433, 6.367], [1.749, 6.509, 7.868], [4.868, 9.398, 10.589], [1.994, 0.141, 13.932], [5.746, 3.326, 8.588], [8.676, 0.797, 8.997], [4.957, 7.862, 9.896], [5.972, 8.356, 8.79], [3.092, 10.142, 5.177], [4.138, 3.494, 8.438], [2.597, 2.053, 15.667], [0.027, 7.606, 21.443], [0.076, 9.357, 23.398], [8.882, 4.492, 18.224], [1.442, 9.355, 21.923], [1.157, 7.976, 17.67], [3.656, 5.3, 14.842], [6.691, 2.349, 21.941], [0.071, 7.716, 19.287], [5.279, 0.604, 21.453], [7.665, 2.287, 18.143], [3.6, 3.646, 18.056], [9.282, 4.1, 23.033], [9.305, 9.339, 19.591], [8.134, 9.353, 23.463], [-0.041, 3.972, 19.334], [0.73, 3.704, 17.415], [7.802, 4.098, 21.654], [6.272, 4.142, 17.757], [6.69, 5.85, 21.941], [2.877, 9.354, 23.457], [8.136, 5.853, 23.463], [1.441, 2.354, 21.92], [6.508, 9.326, 19.775], [4.998, 7.589, 19.232], [0.31, 5.725, 15.353], [8.84, 0.587, 17.921], [6.694, 9.351, 21.936], [1.285, 9.434, 19.803], [3.946, 9.286, 19.617], [5.32, 2.349, 23.413], [5.275, 4.098, 21.455], [1.44, 5.856, 21.922], [2.557, 7.606, 21.639], [8.907, 7.277, 18.247], [7.805, 7.601, 21.649], [9.281, 7.602, 23.033], [5.027, 4.288, 19.328], [6.473, 5.865, 19.745], [5.276, 7.594, 21.454], [8.135, 2.348, 23.466], [9.283, 0.602, 23.032], [5.321, 5.847, 23.414], [2.57, 9.412, 18.021], [0.025, 4.104, 21.441], [5.179, 0.434, 19.388], [8.07, 9.179, 16.12], [6.404, 7.673, 17.697], [0.078, 2.355, 23.398], [2.242, 2.263, 17.691], [6.146, 2.338, 19.74], [4.024, 4.103, 23.035], [5.32, 9.351, 23.404], [9.63, 4.282, 16.025], [0.823, 5.812, 19.688], [2.559, 0.603, 21.637], [4.656, 0.769, 14.566], [4.024, 7.602, 23.035], [3.907, 5.931, 19.338], [6.351, 0.507, 17.742], [-0.172, 0.588, 19.325], [2.555, 4.107, 21.639], [0.077, 5.853, 23.399], [7.898, 9.206, 18.117], [0.03, 0.609, 21.441], [4.025, 0.602, 23.033], [8.093, 2.685, 16.297], [1.28, 2.362, 19.698], [7.808, 0.601, 21.646], [7.46, 5.894, 17.769], [2.878, 2.354, 23.45], [2.878, 5.856, 23.454], [5.607, 9.481, 15.926], [1.719, 8.354, 12.515], [5.397, 3.35, 15.26], [1.025, 0.538, 17.671], [9.771, 0.732, 15.438], [9.106, 7.504, 14.727], [3.565, 0.896, 18.344], [1.693, 4.072, 13.945], [4.064, 4.261, 11.185], [2.456, 5.913, 17.088], [9.164, 2.359, 19.583], [7.991, 5.594, 15.883], [3.881, 7.925, 17.507], [4.127, 7.074, 13.593], [10.187, 3.098, 14.616], [6.302, 0.934, 11.754]]}, "run_times": ["melt and quench of 2 cells with the learned potential PET-MAD, 64 runs (160 atoms): 2,636 to 7,212 s each on 4 vCPUs (AMD EPYC, Intel Xeon).", "r²SCAN relaxation, 127 runs (160 atoms): 93 to 1,221 s each on 16 vCPUs (AMD EPYC, Intel Xeon).", "HSE06 single point, 4 runs (160 atoms): 686 to 1,504 s each on 16 vCPUs (AMD EPYC, Intel Xeon)."]}